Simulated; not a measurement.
{"formula": "Mn3Ru", "space_group": "Immm", "property": "plasma frequency and Fermi velocity", "method": {"name": "r²SCAN", "program": "The DFT code and BoltzTraP2 26.3.1", "known_error": "In our tests on 28 metals, its plasma frequencies missed the measured ones by 13% in the median and were mostly too high, most of all in the magnets Fe and FeSn, at 1.7 and 2.6 times the measured."}, "notes": ["BoltzTraP2 interpolated the bands from 1144 irreducible k-points. The sums over the Fermi surface are at 300 K, without spin–orbit coupling. The plasma frequency is Drude's, unscreened. All electrons are taken to have one mean free path λ, which isn't calculated. Correlations that make electrons heavier are left out.", "These are the figures of the magnetic order that is given, and can change much with that order.", "The remaining notes are on the crystal's structure and ground state.", "A non-collinear magnetic order, of which none was calculated, may be lower.", "r²SCAN can give a metal moments that are too large, or that the real one lacks, and can choose the wrong order.", "r²SCAN's large moments on Mn made several metals' volumes over 5% too large in our tests."], "values": {"plasma_frequency_eV": 2.91, "rms_fermi_velocity_1e5_m_per_s": 3.04, "resistivity_times_mean_free_path_1e-16_ohm_m2": 19.5, "lowest_plasma_frequency_eV": 1.8, "highest_plasma_frequency_eV": 3.6, "resistivity_times_mean_free_path_along_best_axis_1e-16_ohm_m2": 12.8, "resistivity_times_mean_free_path_along_worst_axis_1e-16_ohm_m2": 45.9}, "structure": {"cell": {"a": 3.307, "b": 4.086, "c": 16.338}, "sites": [["Mn", "2a", 0, 0, 0], ["Mn", "2c", 0.5, 0.5, 0], ["Mn", "4i", 0, 0, 0.2461], ["Mn", "4j", 0.5, 0, 0.1251], ["Ru", "4j", 0.5, 0, 0.3752]], "relaxed_in": "r²SCAN", "starting_structure": "a calculated one from the Alexandria database"}, "ground_state": {"method": "r²SCAN", "program": "dft", "energy_above_hull_meV_per_atom": 6, "magnetic_order": "antiferromagnetic"}, "notes_on_the_results": {"notes": ["The plasma frequency is 3.60 eV along a, 3.03 along b and 1.80 along c, with a root mean square of 2.91. On their own k-mesh, these sums have 0.48 states per eV and atom at the Fermi level.", "The resistivity times λ is 12.8 × 10⁻¹⁶ Ω m² along a, 18.5 along b and 45.9 along c, with a harmonic mean of 19.5.", "The remaining notes are on the crystal's structure and ground state.", "The crystal's relaxation began in space group I4/mmm with 8 atoms in the primitive cell, and didn't keep that symmetry.", "The crystal lies 6 meV per atom above another structure of this formula, one from our own calculations in space group P4/mmm."]}, "run_times": {"this_property": ["r²SCAN single point with band energies, 11 runs (16 atoms, 396 k-points, spin-polarised): from 39 s to 3.3 min (both of those: bands at 286 k-points) on 16 vCPUs, summing to 16 min.", "BoltzTraP2, band interpolation and Boltzmann transport, 4 runs (16 atoms, 20 bands): from 5 s (80 irreducible k-points) to 15 s (1,144 irreducible k-points) on 4 vCPUs (AMD EPYC), summing to 33 s.", "Together these used 4.3 vCPU-hours."]}}